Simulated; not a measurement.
{"formula": "Ba2(C3O3N3)(OCN)", "space_group": "P-1", "property": "electronic permittivity and Born charges", "method": {"name": "HSE06 perturbation theory, with the ions held, on the structure from r²SCAN", "program": "dft", "known_error": "In our tests of HSE06 on 19 crystals without moments, the electronic permittivity was typically 2% from the measured one, and at worst 35% too low."}, "notes": ["The indices and the reflectance, at normal incidence, hold well below the gap and above the vibrations, and the polarisability is by Clausius and Mossotti's relation. A single permittivity is a mean over directions, and the single index and the reflectance follow from the mean electronic permittivity. The principal indices are listed lowest first, and the birefringence is their spread.", "Tensors have x along a and y in the plane of a and b, and a Born tensor is that of the atom at its site's listed position, with a row for each direction of the field. An element's sites are numbered in the structure's order.", "The structure's stability wasn't tested in HSE06.", "The remaining notes are on the crystal's structure and ground state.", "A real form can lie above another if it is made at high pressure or temperature. DFT can also misrank two forms, as r²SCAN puts rutile above anatase, and hcp Co above bcc.", "The gap in r²SCAN is typically 20 to 30% too narrow, by our tests."], "values": {"electronic_permittivity": 2.97, "refractive_index": 1.72, "principal_refractive_indices": [1.557, 1.759, 1.846], "birefringence": 0.289, "reflectance_below_the_gap": 0.071, "electronic_polarisability_Å3_per_formula_unit": 18.2, "electronic_permittivity_tensor": [[3.3, 0.09, -0.17], [0.09, 3.1, -0.23], [-0.17, -0.23, 2.53]], "born_charges_e": [{"site": "Ba1", "mean": 2.8, "tensor": [[2.9, 0.04, -0.06], [0.21, 3.03, -0.14], [0, -0.12, 2.47]]}, {"site": "Ba2", "mean": 2.87, "tensor": [[3.03, 0.19, -0.06], [-0.04, 2.9, 0.13], [-0.16, 0.02, 2.69]]}, {"site": "C1", "mean": 1.26, "tensor": [[2.07, 1.19, -0.78], [1.2, 1.04, -0.62], [-0.71, -0.54, 0.68]]}, {"site": "C2", "mean": 1.88, "tensor": [[2.54, -0.69, -0.25], [-0.76, 2.48, -0.6], [-0.19, -0.55, 0.61]]}, {"site": "C3", "mean": 1.94, "tensor": [[3.39, 0.07, -0.3], [-0.02, 1.81, -0.58], [-0.33, -0.54, 0.63]]}, {"site": "C4", "mean": 1.98, "tensor": [[2.28, 0.4, -0.36], [0.5, 2.89, -0.92], [-0.47, -1.0, 0.77]]}, {"site": "O1", "mean": -1.77, "tensor": [[-2.03, 0.74, -0.01], [0.73, -2.13, 0.19], [-0.05, 0.23, -1.14]]}, {"site": "O2", "mean": -1.4, "tensor": [[-2.0, -0.85, 0.51], [-0.86, -1.25, 0.46], [0.44, 0.38, -0.96]]}, {"site": "O3", "mean": -1.85, "tensor": [[-3.02, -0.39, 0.28], [-0.26, -1.25, 0.06], [0.28, 0.07, -1.27]]}, {"site": "O4", "mean": -1.79, "tensor": [[-1.36, -0.52, 0.12], [-0.51, -2.71, 0.8], [0.17, 0.82, -1.3]]}, {"site": "N1", "mean": -1.57, "tensor": [[-1.48, 0.25, 0.08], [0.23, -2.44, 0.45], [0.07, 0.44, -0.8]]}, {"site": "N2", "mean": -1.29, "tensor": [[-1.67, -0.5, 0.27], [-0.47, -1.25, 0.12], [0.32, 0.11, -0.95]]}, {"site": "N3", "mean": -1.52, "tensor": [[-2.19, -0.49, 0.42], [-0.49, -1.58, 0.51], [0.48, 0.46, -0.79]]}, {"site": "N4", "mean": -1.55, "tensor": [[-2.45, 0.56, 0.13], [0.55, -1.56, 0.16], [0.14, 0.21, -0.64]]}]}, "structure": {"cell": {"a": 6.937, "b": 7.123, "c": 9.141, "alpha": 83.25, "beta": 76.47, "gamma": 61.22}, "sites": [["Ba", "2i", 0.1203, 0.1906, 0.1268], ["Ba", "2i", 0.2399, 0.2156, 0.6227], ["C", "2i", 0.2063, 0.756, 0.5086], ["C", "2i", 0.2271, 0.6935, 0.1537], ["C", "2i", 0.4019, 0.4278, 0.8505], ["C", "2i", 0.4416, 0.3498, 0.2349], ["O", "2i", 0.0345, 0.8471, 0.1361], ["O", "2i", 0.1012, 0.6571, 0.5556], ["O", "2i", 0.2299, 0.3941, 0.8734], ["O", "2i", 0.4526, 0.17, 0.285], ["N", "2i", 0.2366, 0.5074, 0.2138], ["N", "2i", 0.3023, 0.8568, 0.4616], ["N", "2i", 0.3743, 0.6213, 0.7944], ["N", "2i", 0.4055, 0.7314, 0.1167]], "relaxed_in": "r²SCAN", "starting_structure": "a measured one from the Crystallography Open Database"}, "ground_state": {"method": "r²SCAN", "program": "dft", "energy_above_hull_meV_per_atom": 28, "magnetic_order": "none"}, "notes_on_the_results": {"notes": ["The remaining notes are on the crystal's structure and ground state.", "The crystal lies 28 meV per atom above another structure of this formula, one from the Materials Project in space group R-3c."]}, "run_times": {"this_property": ["HSE06 single point (28 atoms, 8 k-points): 19 s on 16 vCPUs (AMD EPYC).", "HSE06 DFPT permittivity and Born charges with their ground state (28 atoms, 8 k-points, further k-points of its own for the field's response): 3.5 min on 16 vCPUs (AMD EPYC).", "Together these used 61 vCPU-minutes."]}}